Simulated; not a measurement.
{"formula": "CuSO3", "space_group": "C2/m", "property": "refractive index and optical absorption", "method": {"name": "r²SCAN+rVV10 by independent particles, moved to HSE06's gap, without excitons, local fields, phonons or spin–orbit coupling", "program": "dft", "known_error": "We have no test on magnets, and in our tests on 54 other crystals with direct gaps over 1.2 eV, it missed the refractive index measured below the gap by 3% on average."}, "notes": ["The onsets share the error of HSE06's gap. In our tests on nine magnetic oxides of copper, HSE06's gap was always wider than the measured one, by 1.4 eV on average.", "The remaining notes are on the crystal's structure and ground state.", "r²SCAN binds monovalent Cu in oxides too weakly against divalent Cu and the metal, by about 0.1 eV for each Cu atom in our test against measurement. So it makes Cu₂O unstable against CuO and Cu, though the real one is stable.", "Without a U, the gap in r²SCAN+rVV10 of a compound with moments on an open d shell can be several times too narrow.", "r²SCAN+rVV10 can choose the wrong magnetic order, or give one to a crystal that really has none."], "caution": "Some of these results are doubtful; see the notes after them.", "structure": {"cell": {"a": 6.295, "b": 6.989, "c": 6.682, "beta": 116.52}, "sites": [["Cu", "4e", 0.25, 0.25, 0], ["S", "4i", 0.1776, 0, 0.3293], ["O", "4i", 0.2676, 0, 0.1384], ["O", "8j", 0.0236, 0.1781, 0.2715]], "relaxed_in": "r²SCAN+rVV10", "starting_structure": "a calculated one from the Alexandria database"}, "values": {"refractive_index_at_long_wavelengths": 1.99, "electronic_permittivity": 3.95, "refractive_index_at_589_nm": 2.15, "refractive_index_at_589_nm_by_polarisation": {"at 6° from c": 1.96, "nearly perpendicular to the bc plane": 2.21, "along b": 2.26}, "birefringence_at_long_wavelengths": 0.209, "birefringence_at_589_nm": 0.303, "abbe_number": 5.0, "onset_of_direct_absorption_at_1_per_μm_eV": 2.81, "onset_above_band_gap_eV": 0.03, "onset_of_direct_absorption_at_10_per_μm_eV": 2.83, "direct_absorption_at_589_nm_per_μm": 0, "efficiency_of_an_ideal_solar_cell_0.5_μm_thick_by_direct_absorption_percent": 6.9}, "ground_state": {"method": "r²SCAN+rVV10", "program": "dft", "energy_above_hull_meV_per_atom": 148, "magnetic_order": "antiferromagnetic"}, "notes_on_the_results": {"notes": ["Every transition is moved up by 1.65 eV, which makes the least direct gap 2.81 eV, as in HSE06. The band gap in HSE06 is 2.77 eV, and without phonons nothing is absorbed between the two.", "The transition across r²SCAN+rVV10's least direct gap is weak: its Kane energy 2|p|²/m is 0.26 eV, as a mean over polarisations. No transition at that point up to 3.0 eV higher has a mean Kane energy of 1 eV. But absorption is strong just above that gap, so the transition across the least direct gap doesn't describe the edge.", "The polarisations' onsets lie close together: their spread, from where one reaches 1 per μm to where all do, is 0.05 eV.", "Up to 10 eV, the mean ε₂, smoothed by 0.1 eV, has 5 peaks, of which the lowest in energy and the most prominent are 4.5 at 3.1 eV, 3.3 at 4.1 eV, 2.6 at 4.7 eV and 3.1 at 8.8 eV.", "Sunlight (AM1.5G) offers 3.3 mA/cm² above the band gap of 2.77 eV, of which a film 500 nm thick on a mirror, with no reflection at its front, absorbs 3.1. With only the radiative loss of a perfect absorber with that gap, a film's efficiency would be 6.9%. That is as uncertain as the absorption near the edge.", "The shift exceeds the gap that it corrects, so the strength of the absorption near the edge is uncertain. Where that absorption is strong, the index is uncertain too, even at long wavelengths. In a magnet one shift for all transitions is crude, and those within an ion's own shell, which colour many such crystals, are missing. Local fields would lower the index and the absorption most for light polarised perpendicular to its layers. In our tests on four layered semiconductors, that index less the one within the layers was 0.2 to 0.6 too high, so a large birefringence may be half the real one, and a small one many times too small or of the wrong sign.", "The remaining notes are on the crystal's structure and ground state.", "Another structure of this formula, one built by analogy in space group Pnma, lies 21 meV per atom below the crystal."]}, "run_times": {"this_property": ["HSE06 single point with band energies (20 atoms, 36 k-points, bands at 7 k-points, spin-polarised): 36 s on 16 vCPUs (AMD EPYC).", "r²SCAN+rVV10 single point with independent-particle optics (20 atoms, 144 k-points, 36-point k-mesh for the optics, 144 bands, k·p interpolation between the k-points, spin-polarised): 37 s on 16 vCPUs (AMD EPYC).", "r²SCAN+rVV10 single point with independent-particle optics (20 atoms, 144 k-points, 1 k-point for the optics, 26 empty bands, spin-polarised): 38 s on 16 vCPUs (AMD EPYC).", "Together these used 30 vCPU-minutes."]}}